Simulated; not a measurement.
{"material": "A free film of monoclinic (P2₁/c) HfO2 with (110) faces, 8 layers of cations thick, at +3% biaxial strain, bare", "series": ["A free film of monoclinic (P2₁/c) HfO2 with (110) faces, 8 layers of cations thick, bare. What changes is the strain.", "A free film of HfO2 with faces that come from the fluorite cube's {110}, 8 layers of cations thick, at +3% biaxial strain, bare. What changes is the phase and its face.", "A free film of a compound in the phase monoclinic (P2₁/c) with (110) faces, 8 layers of cations thick, at +3% biaxial strain, bare. What changes is the compound."], "method": "Plane-wave PAW DFT in VASP 6.6.1, with static nuclei and a 600 eV cutoff, on a neutral periodic film of Hf16O32 with 14 Å of vacuum and a dipole correction. It was cut from the crystal's r²SCAN+rVV10 structure (indexed on a cell of 5.087, 5.183 and 5.249 Å at 90.0°, 99.3° and 90.0°), with a face of 5.406 × 7.480 Å at 96.5°. Energies are on a 2×1 k-mesh that is shifted off Γ. Levels are on a 2×2 one with Γ, which can miss a band's edge, and so are HSE06's energies, as differences from r²SCAN+rVV10's. One-shot HSE06 is HSE06's energy and levels on r²SCAN+rVV10's orbitals, without self-consistency. There is no vibrational energy, substrate or electrode. The learned potential PET-MAD, with an electrostatic term of ours, relaxed 574 arrangements of a face on 2 cuts of the crystal, with the inside held, and then 21 whole films. It also relaxed 1 start made from the forms that like films take at another thickness or strain, in a smaller cell or in a like compound. With steps from PET-MAD, r²SCAN+rVV10 relaxed 1 structure. No larger cell was searched, and no other phase unless this film or a like one fell into it. Every atom was free, with no symmetry. The other functionals' values are single points on that structure and on its crystal's. By our own marks, a film keeps its phase if at most a twentieth of its middle layers' bonds break, as few are new, and as vectors they lie within 0.42 Å of the crystal's on average. A bond that moves by over 1.2 Å counts as broken.", "known_errors": ["r²SCAN+rVV10's bare surface energies, as means over Wulff shapes, against 17 measured on oxides, nearly all by calorimetry on powders: 28% off on average (our mark is 25%), and 7 are too large in size; the changes between them are 79% off (mark 50%), and 37 of 49 go the right way. This missed our marks. The measurements disagree too: monoclinic ZrO2 has 3.45 J/m² by its heat of solution (Radha et al., 2009), and 1.93 by that of adsorbing water (Drazin and Castro, 2015).", "r²SCAN+rVV10's shifts of the outer atoms, against 18 from diffraction on TiO2, Al2O3, MgO and ZnO: 64% off on average (our mark is 40%), and 12 are too large in size; 16 of 18 have the right sign. This missed our marks.", "The crystals' ionisation energies in HSE06, one-shot or self-consistent, against 9 from photoemission on oxides and GaN: 7% off on average (our mark is 10%), and 3 are too large in size; the changes between them are 71% off (mark 50%), and 24 of 27 go the right way. This missed our marks.", "A search with twice the effort, from another seed, found a lower form, by over 0.02 J/m², in 0 of 40 bare films that keep their phase. The largest gain was 0.00 J/m², or 0% of their mean surface energy.", "The records give the forms so found, but a film with no such start may have missed as much.", "In PBEsol, Quantum ESPRESSO's energies for each area differ from VASP's by 1.1% on average, in 82 of our bare films.", "On average over the 348 of our bare HfO2 films that had both, one-shot HSE06 differs from self-consistent HSE06 by 0.3% in the energy for each area, +0.05 eV (+0.6%) in the ionisation energy and +0.13 eV (+2.5%) in the gap.", "Another code, our DFT code, with its own PAW files, puts the polar, antipolar and tetragonal crystals' r²SCAN+rVV10 energies over the monoclinic's within 2.1 meV per cation of VASP's, and within 3.5%."], "thickness_at_the_crystal's_density_nm": 1.41, "r²SCAN+rVV10_phase": "Of the 78 bonds that its middle has as cut, it has broken 0, and it has made 0 new. As vectors they lie 0.09 Å from the crystal's. The coordination there is 6.5. So it keeps its phase.", "energies": {"about": "The film's energy over that of its crystal under the same strain, for the area of its two faces, so it's their mean.", "surface_energy_J_per_m2": {"r²SCAN+rVV10": 1.787, "r²SCAN": 1.565, "PBEsol": 1.438, "LDA": 1.618, "one-shot HSE06": 1.428, "HSE06": 1.423, "spread_as_percent_of_the_main_value": 20}, "the_compound's_usual_phase": "monoclinic (P2₁/c)", "the_film's_energy_over_that_phase's_crystal_meV_per_cation": {"r²SCAN+rVV10": 628.8, "r²SCAN": 544.9, "PBEsol": 514.0, "LDA": 609.2, "one-shot HSE06": 505.8, "HSE06": 503.9}, "its_own_crystal's_part_of_that_meV_per_cation": {"r²SCAN+rVV10": 68.6, "r²SCAN": 54.2, "PBEsol": 63.4, "LDA": 102.1, "one-shot HSE06": 58.0, "HSE06": 57.7}}, "r²SCAN+rVV10_stress": {"about": "The film's stress beyond its crystal's, as the mean of its two faces. It's positive where a face would shrink, and x is along the cell's first axis.", "surface_stress_N_per_m": {"xx": -1.19, "yy": 1.17, "xy": 0.21}, "the_crystal's_own_GPa": {"xx": 8.88, "yy": 12.03, "xy": -0.33}}, "levels_eV": {"the_top's_vacuum_over_the_bottom's": {"r²SCAN+rVV10": 0.0, "r²SCAN": 0.0, "PBEsol": 0.0, "LDA": 0.0, "HSE06": 0.0}, "about_the_edges": "Against the vacuum beside each face. The film's own edges are its last filled and first empty levels, wherever in the film they lie. The crystal's edges are those of the bulk, placed by the mean potential at the middle layers' cations, so they leave out surface states and confinement.", "the_film's_own_edges": {"r²SCAN+rVV10": {"top": {"ionisation_energy": 6.2, "electron_affinity": 1.9}, "bottom": {"ionisation_energy": 6.2, "electron_affinity": 1.9}, "gap": 4.3}, "one-shot HSE06": {"top": {"ionisation_energy": 6.94, "electron_affinity": 1.62}, "bottom": {"ionisation_energy": 6.94, "electron_affinity": 1.62}, "gap": 5.32}, "HSE06": {"top": {"ionisation_energy": 6.87, "electron_affinity": 1.68}, "bottom": {"ionisation_energy": 6.87, "electron_affinity": 1.68}, "gap": 5.19}}, "the_crystal's_edges": {"r²SCAN+rVV10": {"top": {"ionisation_energy": 6.14, "electron_affinity": 1.6}, "bottom": {"ionisation_energy": 6.14, "electron_affinity": 1.6}, "gap": 4.54}, "one-shot HSE06": {"top": {"ionisation_energy": 6.87, "electron_affinity": 1.12}, "bottom": {"ionisation_energy": 6.87, "electron_affinity": 1.12}, "gap": 5.74}, "HSE06": {"top": {"ionisation_energy": 6.79, "electron_affinity": 1.16}, "bottom": {"ionisation_energy": 6.79, "electron_affinity": 1.16}, "gap": 5.64}}}, "r²SCAN+rVV10_structure": {"about": "Coordinations are Hoppe's effective ones, with their weighted bond lengths. An anion's charge is Bader's, with its hydrogens'. A face's anions are those down to 1.2 Å under its outer layer of cations.", "space_group_within_0.05_A": "P-1", "its_cut_leaves_two_like_faces": true, "the_crystal": {"coordination": 6.6, "bond_A": 2.14, "bader_charge_e": 2.66, "anions": ["4 O on 3 cations at 2.09 Å, -1.30 e", "4 O on 4 cations at 2.22 Å, -1.36 e"]}, "layers_of_cations_from_the_top": {"coordination": [5.2, 6.3, 6.5, 6.6, 6.6, 6.5, 6.3, 5.2], "bond_A": [2.078, 2.134, 2.129, 2.14, 2.14, 2.129, 2.134, 2.078], "bader_charge_e": [2.58, 2.64, 2.65, 2.66, 2.66, 2.65, 2.64, 2.58]}, "spacings_between_them_A": [1.171, 2.266, 1.352, 2.165, 1.352, 2.266, 1.171], "their_changes_from_the_crystal's_percent": [-18.9, 8.3, -6.3, 3.5, -6.3, 8.3, -18.9], "each_face's_anions_and_any_foreign_ones_inside": {"top": ["1 O on 2 cations at 1.98 Å, -1.25 e", "4 O on 3 cations at 2.13 Å, -1.32 e"], "bottom": ["1 O on 2 cations at 1.98 Å, -1.25 e", "4 O on 3 cations at 2.13 Å, -1.31 e"]}, "cell_A": [[5.406, 0.0, 0.0], [-0.847, 7.432, 0.0], [0.0, 0.0, 26.6]], "fractional_positions": {"O": "0.3122 0.5688 0.7374; 0.8506 0.5785 0.7345; 0.4353 0.9721 0.7328; 0.9670 0.0649 0.7246; 0.7127 0.3045 0.6830; 0.2347 0.3611 0.6639; 0.8419 0.7948 0.6617; 0.3389 0.7751 0.6561; 0.4376 0.0824 0.6087; 0.9451 0.0900 0.6039; 0.5547 0.4972 0.6017; 0.0700 0.5671 0.5825; 0.7997 0.8119 0.5506; 0.3187 0.8873 0.5319; 0.9350 0.2931 0.5274; 0.4419 0.2953 0.5251; 0.5217 0.5971 0.4749; 0.0286 0.5992 0.4726; 0.6449 0.0051 0.4681; 0.1639 0.0805 0.4494; 0.8936 0.3253 0.4175; 0.4089 0.3952 0.3983; 0.0185 0.8023 0.3961; 0.5260 0.8099 0.3913; 0.6248 0.1173 0.3439; 0.1217 0.0974 0.3383; 0.7288 0.5311 0.3361; 0.2508 0.5876 0.3171; 0.9964 0.8270 0.2754; 0.5282 0.9201 0.2672; 0.1131 0.3135 0.2655; 0.6514 0.3233 0.2626", "Hf": "0.0289 0.3479 0.7229; 0.1256 0.8036 0.7185; 0.5662 0.5547 0.6792; 0.6491 0.0249 0.6743; 0.1204 0.8481 0.5950; 0.2131 0.3199 0.5881; 0.6644 0.0602 0.5440; 0.7497 0.5342 0.5374; 0.2140 0.3582 0.4626; 0.2992 0.8322 0.4561; 0.7505 0.5724 0.4119; 0.8432 0.0443 0.4050; 0.3143 0.8671 0.3257; 0.3974 0.3374 0.3209; 0.8380 0.0885 0.2815; 0.9346 0.5441 0.2771"}}, "run_times": ["a crystal's r²SCAN+rVV10 relaxation in VASP, with steps from PET-MAD, 2 runs (12 atoms): 473 to 1,057 s each on 16 vCPUs (AMD EPYC, Intel Xeon).", "a search of the faces with the learned potential PET-MAD, 3 runs (48 atoms): 163 to 394 s each on 16 vCPUs (AMD EPYC).", "a film's r²SCAN+rVV10 relaxation in VASP, with steps from PET-MAD (48 atoms): 375 s on 16 vCPUs (AMD EPYC).", "relaxations with the learned potential PET-MAD, 2 runs (48 atoms): 22 to 25 s each on 8 vCPUs (AMD EPYC).", "a film's single points in VASP, in r²SCAN+rVV10, r²SCAN, PBEsol and the LDA, with Bader's charges by critic2 (48 atoms): 528 s on 16 vCPUs (AMD EPYC).", "a film's one-shot HSE06 single point in VASP, after one in r²SCAN+rVV10 (48 atoms): 759 s on 16 vCPUs (AMD EPYC).", "a film's HSE06 single point in VASP, after one in r²SCAN+rVV10 (48 atoms): 3,403 s on 32 vCPUs (Intel Xeon).", "a crystal's single points in VASP, in r²SCAN+rVV10, r²SCAN, PBEsol and the LDA, with Bader's charges by critic2, 2 runs (12 atoms): 161 to 263 s each on 8 vCPUs (AMD EPYC, Intel Xeon).", "a crystal's one-shot HSE06 single point in VASP, after one in r²SCAN+rVV10, 3 runs (12 atoms): 135 to 241 s each on 8 vCPUs (AMD EPYC, Intel Xeon).", "a crystal's HSE06 single point in VASP, after one in r²SCAN+rVV10, 3 runs (12 atoms): 583 to 1,350 s each on 32 vCPUs (AMD EPYC, Intel Xeon).", "a crystal's single points in VASP, in r²SCAN+rVV10, r²SCAN, PBEsol and the LDA, with Bader's charges by critic2 (12 atoms): 176 s on 16 vCPUs (AMD EPYC)."]}